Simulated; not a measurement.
{"formula": "AgScV2O7", "space_group": "C2", "property": "quasiparticle band gap", "method": {"name": "G₀W₀ from r²SCAN with the DFT code's correction for the incomplete basis, without phonons or spin–orbit coupling, but for the values that name the coupling", "program": "The DFT code, with the basis correction from", "known_error": "In our tests on 28 compounds of Ti, V or Cr, G₀W₀ from r²SCAN with the basis correction and the self-energy's diagonal alone missed 9 measured band gaps by 0.3 eV on average (by 6% in the median) and by 0.9 at worst, and was too wide in 7 and too narrow in 2. It lay from 0.27 eV below to 2.61 eV above the 19 measured optical gaps, which excitons can lower, and differed from them by 32% in the median. Spin–orbit coupling was included in 24 of those tests."}, "notes": ["For the gap with spin–orbit coupling, each band edge is moved as the coupling moves it in r²SCAN.", "Excitons absorb light below this gap: by some tens of meV in a covalent semiconductor, by up to several tenths of an eV in an oxide, and by 1 to 4 eV where molecular ions or separate groups, such as NO₂⁻ or VO₄³⁻, hold them.", "Coordinates of k are in the reciprocal axes of the conventional cell."], "structure": {"cell": {"a": 7.296, "b": 8.554, "c": 4.951, "beta": 103.48}, "sites": [["Ag", "2a", 0, 0, 0], ["Sc", "2a", 0, 0.6077, 0], ["V", "4c", 0.2082, 0.2661, 0.4141], ["O", "2b", 0, 0.1931, 0.5], ["O", "4c", 0.1252, 0.7846, 0.2859], ["O", "4c", 0.1613, 0.4393, 0.2528], ["O", "4c", 0.2239, 0.635, 0.8028]], "relaxed_in": "r²SCAN", "starting_structure": "a calculated one from the Open Quantum Materials Database"}, "values": {"band_gap_eV": 3.84, "gap_type": "indirect", "valence_top_at": "zone-boundary point k = (0, 0, 0.5)", "conduction_bottom_at": "near k = (0.5, 0, 0)", "least_direct_gap_eV": 4.06, "least_direct_gap_at": "near k = (0.5, 0, 0.04)", "numerical_error_eV": 0.25, "quasiparticle_weight_at_valence_top": 0.72, "quasiparticle_weight_at_conduction_bottom": 0.73, "gap_between_the_same_states_in_r²SCAN_eV": 2.11, "gap_between_the_same_states_with_bare_exchange_eV": 14.3, "band_gap_with_spin_orbit_eV": 3.81, "least_direct_gap_with_spin_orbit_eV": 3.99}, "ground_state": {"method": "r²SCAN", "program": "dft", "energy_above_hull_meV_per_atom": 0, "band_gap_eV": 2.11, "magnetic_order": "none"}, "notes_on_the_results": {"notes": ["On 36 k-points, with the screening and the empty bands cut off at 100 eV, G₀W₀'s gap is an unconverged 3.90 eV between the final edge states. Extrapolating the mesh, from 16 and 36 points, changes that by 0.00 eV. The DFT code's own correction for the incomplete basis, taken from two further runs on that finer mesh, one without it and one with it and with the program's own choice of bands and screening cutoff, changes it by −0.06 eV. An edge lies between the mesh's points, where the correction is interpolated. The numerical error is about ±0.25 eV, mostly from the basis. The basis's share of that error isn't measured for this crystal, but is taken as 40% of the correction, and at least 0.25 eV.", "The compact d levels of Ag and V converge very slowly with the basis in GW, so where they form a band edge, the gap rests on the DFT code's correction for that basis, and may be off by a few tenths of an eV. Its accuracy isn't established for V, where the error may be larger.", "As is usual, this G₀W₀ takes only the self-energy's diagonal, and linearises the quasiparticle equation. The weights Z are from the runs without the basis correction.", "The DFT code gives the quasiparticle levels and their correction for the basis, and our own scripts extrapolate them in k-points and interpolate them onto a denser mesh of k-points."]}, "run_times": {"this_property": ["G₀W₀@r²SCAN quasiparticle energies with their ground state, 2 runs (11 atoms, 390 bands, 100 eV screening cutoff): 35 s (16 k-points) and 1.7 min (36 k-points) on 4 vCPUs (Intel Xeon).", "r²SCAN single point with band energies, 2 runs (11 atoms, 60 k-points): 14 s (bands at 1 k-point) and 17 s (bands at 12 k-points) on 4 vCPUs (Intel Xeon).", "G₀W₀@r²SCAN quasiparticle energies without the basis correction, with their ground state (11 atoms, 36 k-points, 390 bands, 100 eV screening cutoff): 3.9 min on 4 vCPUs (Intel Xeon).", "G₀W₀@r²SCAN quasiparticle energies with the basis correction, with their ground state (11 atoms, 36 k-points, 284 bands, 101 eV screening cutoff): 3.7 min on 4 vCPUs (Intel Xeon).", "r²SCAN+SOC single point with band energies (11 atoms, 60 k-points, with a search for the band edges over many further k-points): 20 s on 16 vCPUs (Intel Xeon).", "Together these used 47 vCPU-minutes."]}}